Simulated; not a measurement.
{"formula": "BaAg4Al9", "space_group": "I4/mcm", "property": "Bader charges", "method": {"name": "r²SCAN, with Bader's analysis of the density", "program": "our DFT code", "known_error": "In our tests on over 100 crystals, our DFT code's and VASP's mean charges of an element differed by 0.01 e in the median, and by about 0.3 e at most, in perchlorates, where our DFT code's match a calculation with all the electrons."}, "notes": ["Sites are numbered by element in the order of the structure's list, and are given only where an element's atoms differ by 0.05 e or more.", "A Bader charge is not an oxidation state: in a salt it's usually smaller, and in an alloy it also counts how the atoms share the space.", "Our own script averages the atoms' charges, and gives any maximum of the density on a bond between two like atoms of a non-metal or metalloid to those atoms.", "Electrons between the atoms, as in an electride, count as an atom's unless the density has a maximum there."], "values": {"mean_charges_e": {"Ba": 1.24, "Ag": -1.34, "Al": 0.46}, "charges_of_unlike_sites_e": {"Al1": -0.04, "Al2": 0.32, "Al3": 0.72}, "mean_basin_volumes_Å3": {"Ba": 26.8, "Ag": 24.8, "Al": 15.2}}, "structure": {"cell": {"a": 8.95, "c": 13.128}, "sites": [["Ba", "4a", 0, 0, 0.25], ["Ag", "16l", 0.1739, 0.6739, 0.1238], ["Al", "4d", 0, 0.5, 0], ["Al", "16k", 0.0666, 0.2042, 0], ["Al", "16l", 0.1215, 0.6215, 0.3233]], "relaxed_in": "r²SCAN", "starting_structure": "a calculated one from the Alexandria database"}, "ground_state": {"method": "r²SCAN", "program": "our DFT code", "energy_above_hull_meV_per_atom": 5, "magnetic_order": "none"}, "run_times": {"this_property": ["Our DFT code, r²SCAN single point with Bader charges (28 atoms, 200 k-points): 19 s on 16 vCPUs (AMD EPYC)."]}}